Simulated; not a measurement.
{"material": "amorphous B₄₀Mo₃₁W₁₉Si₁₀", "nominal_atomic_percent": {"B": 40.0, "Mo": 31.0, "Si": 10.0, "W": 19.0}, "how_its_cells_were_made": "The learned potential PET-MAD-S 1.6 cooled 6 melts of about 100 atoms (starting temperature 4000 to 4500 K) at 110 to 120 K/ps, with its pressure corrected to DFT's, to 45% of their starting temperature, and then to 300 K in a few ps. VASP, in r²SCAN at one k-point, without spin, then relaxed each glass's atoms and volume at 0 K. So fast a quench leaves more disorder than a real glass has, and the composition may really crystallise or unmix.", "cell": "Number 3 of 6. One cell's values scatter about the glass's.", "atoms_in_the_cell": {"B": 40, "Mo": 31, "Si": 10, "W": 19}, "structure": {"method": "A learned potential's quench, relaxed in r²SCAN by VASP.", "cubic_cell_side_angstrom": 10.54, "positions_angstrom": {"B": [[9.66, 0.02, 2.86], [2.1, 1.4, 8.06], [4.07, 3.86, 0.82], [7.02, 6.68, 9.14], [6.35, 3.02, 3.37], [0.73, 0.88, 2.25], [1.67, 7.91, 9.7], [8.65, 7.5, 8.93], [6.01, 8.06, 1.83], [8.75, 5.14, 5.65], [10.41, 0.79, 9.86], [3.94, 3.62, 5.49], [6.49, 5.35, 5.12], [6.84, 8.66, 5.87], [6.84, 3.37, 5.06], [8.26, 4.28, 7.19], [6.85, 10.48, 5.54], [5.42, 9.71, 1.49], [4.27, 3.83, 8.42], [7.38, 2.62, 0.54], [7.76, 2.88, 2.24], [4.59, 5.09, 4.96], [3.2, 7.1, 0.08], [3.52, 6.6, 4.08], [2.06, 1.48, 0.81], [0.6, 4.88, 7.92], [9.41, 2.91, 3.03], [10.46, 4.67, 5.4], [10.38, 4.08, 3.79], [1.58, 1.09, 9.71], [9.84, 3.56, 7.69], [3.71, 2.26, 1.16], [3.03, 8.79, 10.34], [1.16, 4.46, 0.76], [8.52, 0.6, 6.09], [8.09, 0.35, 7.98], [5.15, 6.61, 1.18], [3.27, 0.01, 7.81], [0.99, 5.69, 6.33], [5.59, 6.68, 8.08]], "Mo": [[9.17, 5.3, 9.0], [3.0, 5.22, 7.3], [2.21, 0.42, 5.88], [1.29, 3.17, 6.66], [10.47, 5.82, 2.18], [2.35, 7.69, 5.74], [8.04, 4.78, 3.54], [5.57, 6.3, 3.3], [3.45, 7.62, 8.28], [7.84, 1.24, 3.89], [4.86, 9.87, 6.41], [1.09, 3.08, 2.25], [1.05, 9.62, 3.59], [10.27, 1.06, 7.54], [6.01, 9.21, 3.79], [1.31, 9.75, 8.42], [1.89, 4.93, 4.39], [0.29, 7.21, 7.85], [2.77, 3.01, 9.72], [8.33, 2.36, 9.05], [6.66, 8.92, 8.16], [3.67, 8.35, 2.09], [9.14, 2.95, 5.5], [9.12, 4.13, 0.89], [4.01, 2.16, 7.15], [6.14, 4.34, 1.48], [1.67, 5.74, 9.74], [0.25, 3.0, 9.7], [5.95, 1.35, 1.82], [1.25, 9.9, 0.65], [5.5, 2.49, 9.76]], "Si": [[7.03, 0.39, 10.12], [10.44, 0.95, 4.92], [2.43, 2.45, 4.55], [3.58, 9.47, 4.35], [7.07, 4.44, 9.75], [10.24, 7.26, 10.43], [7.94, 7.32, 3.27], [1.59, 7.26, 3.23], [5.13, 0.29, 8.63], [0.48, 9.2, 6.0]], "W": [[9.94, 8.33, 2.07], [9.13, 9.57, 9.8], [4.12, 3.54, 3.08], [5.74, 4.45, 6.96], [7.56, 6.6, 0.77], [8.96, 9.01, 7.1], [3.88, 0.19, 0.23], [5.27, 8.27, 10.24], [6.72, 1.86, 6.79], [5.12, 7.16, 5.89], [7.73, 9.67, 1.72], [9.31, 1.41, 1.22], [2.99, 0.83, 2.74], [8.71, 9.35, 4.5], [4.68, 5.45, 9.82], [2.97, 5.65, 1.84], [5.09, 1.46, 4.62], [7.67, 6.55, 6.94], [10.02, 6.88, 4.98]]}}, "density": {"method": "The volume that VASP's r²SCAN gave after the learned potential's quench.", "known_error": "Against 31 measured amorphous metals it was 3% high on average, and its root-mean-square error in a change was 9%.", "g_per_cm3": 10.2}, "resistivity": {"method": "Calculated by the Kubo–Greenwood formula, in r²SCAN without spin, by our plane-wave PAW DFT code, at 500 eV on a shifted 3×3×3 mesh. The formula's delta function is broadened to a half-width of 0.1 eV at 1/e of its height. The conductivity is averaged over the axes. The structure is VASP's relaxed one, with no thermal motion, so the temperature enters only by the Fermi function. Spin–orbit coupling, localisation beyond the cell, and a real sample's impurities, voids and surfaces are left out.", "known_error": "It narrowly missed our bar on 93 measured amorphous metals with under 40% of Mn, Fe and Co. It was about 10% low on average, and the root-mean-square error of the logarithm was 26% (32% among films), against 53% for one constant. By a split made afterwards, the 71 that are based on transition metals give 21% against 28%, with 83% of clearly different pairs in the right order, where our bar is 85%. All ten that measure over 300 µΩ cm came out at 0.4 to 0.7 of that. Only one of the 93 held nitrogen, and none was a boride or phosphide of an early transition metal.", "cautions": ["Some of these results are doubtful; see the notes after them."], "at_300_k_microohm_cm": 160.0, "at_other_broadenings_microohm_cm": {"0.05 eV": 162.0, "0.2 eV": 174.0, "0.4 eV": 170.0}, "notes_on_the_results": {"cautions": ["In this cell, the program found no broadening at which the conductivity is level at 300 K.", "Among the checked alloys that were calculated at 100 to 200 µΩ cm, one constant did as well as this method (22%), so a small difference from another such alloy may not be real."]}}, "density_of_states": {"method": "Our sums over the same levels, in r²SCAN without spin, by our plane-wave PAW DFT code, each broadened by exp(−x²/s²) with s = 0.15 eV, and counting both spins.", "known_error": "It wasn't checked against measurements. A measured Sommerfeld coefficient is larger than the bare one, by the electrons' coupling to vibrations and spins.", "at_the_fermi_level_per_ev_and_atom": 0.42}, "run_times": ["r²SCAN ground state and Kubo–Greenwood sums in our DFT code (100 atoms): 111 s on 16 vCPUs (AMD EPYC)."]}